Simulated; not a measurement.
{"formula": "RbVF4·2H2O", "space_group": "C2/c", "property": "magnetic ordering temperature, exchange couplings and magnons", "method": {"name": "r²SCAN+U (U = 1 eV on V) fit to collinear orders' energies, with a classical Monte Carlo", "program": "The DFT code and UppASD 6.0.2", "known_error": "On oxides and fluorides with a U it was mostly too low, and came within a quarter of the measured ordering temperature for 7 of 9 in our first test but only 1 of 11 in a second, where it gave 0.1 to 2 times the measured one, and it was far too high for a ferromagnetic iodide."}, "notes": ["These values belong to the calculated collinear order, which may well not be the real one, and another order would have others.", "The couplings are from the energies of collinear orders, with the relaxed crystal held. 16 runs were made, in cells of up to 48 atoms. The k-meshes have 16 to 36 points.", "The model leaves out anisotropy, which can hold a collinear order against a small gain.", "The Curie–Weiss temperature is much rougher than an ordering temperature, and can have the wrong sign where couplings compete.", "A coupling's neighbours are the number of such pairs that an atom of its first site has, on average.", "With the same couplings, quantum spins S would have mean-field and Curie–Weiss temperatures (S + 1)/S times as large as these classical ones.", "With a U the couplings and magnons may still be too strong. Classical spins order too low, which can hide that in the temperature.", "The remaining notes are on the crystal's structure and ground state.", "In our tests on five chlorides and bromides, the gap in r²SCAN with a U was up to 1.5 eV too narrow. We have tested no fluoride, whose gap may be several eV too narrow.", "r²SCAN+U can choose the wrong magnetic order, or give one to a crystal that really has none."], "caution": "Some of these results are doubtful; see the notes after them.", "values": {"curie_temperature_K": null, "mean_field_temperature_K": null, "curie_weiss_temperature_K": 0.31, "model_keeps_the_order": false, "magnon_bandwidth_meV": null, "mean_spins_with_what_they_induce_μB": {"V": 2.0}, "chief_couplings": [{"pair": "V–V", "distance_Å": 5.04, "neighbours": 2, "J_meV": -0.09}, {"pair": "V–V", "distance_Å": 5.54, "neighbours": 4, "J_meV": 0.06}, {"pair": "V–V", "distance_Å": 6.29, "neighbours": 2, "J_meV": 0.01}, {"pair": "V–V", "distance_Å": 6.76, "neighbours": 4, "J_meV": 0.0}, {"pair": "V–V", "distance_Å": 8.06, "neighbours": 4, "J_meV": 0.0}, {"pair": "V–V", "distance_Å": 8.16, "neighbours": 2, "J_meV": 0.0}]}, "structure": {"cell": {"a": 11.961, "b": 6.289, "c": 9.123, "beta": 124.83}, "sites": [["Rb", "4e", 0, 0.2208, 0.25], ["V", "4c", 0.25, 0.25, 0], ["O", "8f", 0.1291, 0.3667, 0.7402], ["H", "8f", 0.0483, 0.2819, 0.6523], ["H", "8f", 0.177, 0.4063, 0.6846], ["F", "8f", 0.0905, 0.1613, 0.9846], ["F", "8f", 0.2388, 0.4733, 0.5787]], "relaxed_in": "r²SCAN+U (U = 1 eV on V)", "starting_structure": "a calculated one from the Materials Project"}, "ground_state": {"method": "r²SCAN+U", "program": "dft", "energy_above_hull_meV_per_atom": 0, "magnetic_order": "ferromagnetic", "kind_of_order_is_decided_in_this_method": false}, "notes_on_the_results": {"notes": ["They are fitted to E = −Σ J e·e over pairs of unit vectors, so a positive J favours parallel spins. There are 7 couplings, out to 8.2 Å, which take in those of longer bonds. The fit has no separate term for one bond within that reach, at 8.16 Å, so its coupling is either missing or taken in by others. The fit misses the energies by 0.00 meV per spin, where those energies span 0.39 meV per spin. One of the orders lies 0.16 meV per spin below the calculated order.", "All of one atom's couplings add up to: V +0.08 meV.", "Cooled in UppASD, the model ends in another collinear order, 0.16 meV per spin below this order. That gain is 80.4% of the cooled state's energy. In that state the V–V pairs at 5.04 Å that are parallel in this order have a mean cosine of −1.00, and the V–V pairs at 8.06 Å that are parallel in this order have a mean cosine of −1.00.", "In a classical Monte Carlo (UppASD) the cooled state orders at 1.1 K, against 1.6 K in mean field. Since that state isn't the collinear order that was calculated, neither of its temperatures is given as a value.", "The remaining notes are on the crystal's structure and ground state.", "The magnetic order is undecided, since the lowest states are too close to rank with confidence."]}, "run_times": {"this_property": ["r²SCAN+U single point, 15 runs (spin-polarised): from 8 s (24 atoms, 36 k-points) to 19 s (48 atoms, 18 k-points) on 16 vCPUs (AMD EPYC), summing to 3.7 min.", "r²SCAN+U single point (24 atoms, 36 k-points, spin-polarised): 12 s on 4 vCPUs (AMD EPYC).", "UppASD, classical Heisenberg Monte Carlo temperature scan with the model's ground state (2 spins and 18 couplings per cell, supercells of some thousands of spins): 32 s on 16 vCPUs (AMD EPYC).", "Together these used 68 vCPU-minutes."]}}